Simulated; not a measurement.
{"conductor": "IrSi (MnP type)", "space_group": "Pnma (62)", "shape": "a free-standing (100) film with both faces ending in Si that, as cut, lies 1.00 Å above the next layer, of Ir", "atoms_in_the_bare_cut's_repeat": "Ir8Si8", "nominal_thickness_nm_at_r²SCAN's_lattice": 1.11, "series": ["The (100) films of IrSi (MnP type) with both faces ending in Si that, as cut, lies 1.00 Å above the next layer, of Ir", "Conductors' bare films of about 1.15 nm in thickness"], "about": "The ballistic conductance counts the channels that are open along the current, with the atoms at rest. It's the most that this perfect periodic structure could pass, with ideal contacts, and isn't a resistivity: a real line conducts far less once it's longer than a mean free path, and roughness can scatter its surface's states most.", "method": "Plane-wave PAW DFT in VASP, in r²SCAN, PBEsol, RPBE and PBEsol+SOC, at 450 eV, with the datasets Si and Ir, about 15 Å of vacuum and no dipole correction. The structure is r²SCAN's, and in PBEsol and RPBE it's scaled evenly to that method's own bulk volume, without being relaxed again. PBEsol+SOC adds spin–orbit coupling to PBEsol's converged potential, without further self-consistency. The self-consistent run, which gives the work function, has a Gaussian smearing of 0.06 eV, and k-points that span 60 Å or more. In its fixed potential we took the bands and their slopes at 112 k-points in r²SCAN. Our own script then continued each level linearly across its cell of that mesh, found the chemical potential at 300 K, and averaged the number of open channels over the electrons' energies. The bulk's values are calculated likewise, along the same direction. The nominal thickness is that of a layer that holds the conductor's atoms at the bulk's mean volume for an atom. The excess energy is at 0 K, over as much of the bulk crystal as its atoms make. 1 fΩ m² is 10⁻¹⁵ Ω m², and one quantum is 77.5 µS.", "structure_found_by": "It's a flat cut through the crystal. It keeps r²SCAN's bulk lattice along its plane, in the shortest repeat. PBEsol relaxed all its atoms, both as cut and from a shaken start with no symmetry. The shaken one ended no lower, to within 6 meV, so r²SCAN then relaxed the other. Longer repeats and other packings weren't searched, so it needn't be the lowest form, and a real film might reconstruct or break up. r²SCAN's relaxation has 0.1 eV of smearing, and k-points that span 40 Å or more. With those it also tried a start with parallel moments and one with mixed signs. No moment of 0.1 μB stayed that lowers the cell by 3 meV, so the final runs start with no spin.", "tests": "Our sums gave free electrons' exact conductance within 1% in one, two and three dimensions, but they can miscount at a node or a small gap, usually upwards, unless the mesh there is very fine. Several metals' bulk conductances are within about 1% of those that a second code, our DFT code, gave by another method, and CoSi's and CuAl2's within 3%. A finer mesh moved most tested bulks' by at most about 1%. In seven films, of Cu, Ru, Mo, NiAl, MoP, CoSi and NbAs, a cutoff of 600 eV, 5 Å more vacuum, denser k-points or a finer mesh for the bands moved r²SCAN's conductance by at most 1.1%, its excess energy by 0.4% and its work function by 0.03 eV (0.7%). ", "lab_check": "The conductance hasn't been checked against measurements. The work functions missed our check, on 24 clean faces of ten elements, in films of 1.5 nm or more, against Derry, Kern and Worth's recommended values (as arXiv:1902.07811 quotes them). On average r²SCAN's were 0.28 eV (5.9%) off, PBEsol's 0.20 eV (4.2%) and RPBE's 0.41 eV (8.7%), mostly too low, where our mark was 5%. Their changes between faces were 38 to 43% off, against a mark of 35%, though about 89% had the right sign.", "results": {"r²SCAN": {"ballistic_conductance_along": {"[010]": {"in_quanta_of_2e2_over_h_per_nm_of_width": 8.51, "per_area_of_the_cross_section_per_fOhm_m2": 0.594, "the_bulk's_per_fOhm_m2": 0.681, "over_the_bulk's": 0.873, "quanta_with_the_chemical_potential_shifted_by_eV": {"-0.2": 8.87, "-0.1": 9.02, "+0.1": 8.45, "+0.2": 8.43}, "conductivity_over_the_bulk's_if_all_states_had_one_lifetime": 0.627}, "[001]": {"in_quanta_of_2e2_over_h_per_nm_of_width": 7.06, "per_area_of_the_cross_section_per_fOhm_m2": 0.493, "the_bulk's_per_fOhm_m2": 0.318, "over_the_bulk's": 1.55, "quanta_with_the_chemical_potential_shifted_by_eV": {"-0.2": 6.87, "-0.1": 7.08, "+0.1": 7.72, "+0.2": 8.22}, "conductivity_over_the_bulk's_if_all_states_had_one_lifetime": 1.49}}, "density_of_states_at_the_chemical_potential_per_eV_and_atom_of_the_conductor": 0.482, "the_bulk's_density_of_states": 0.323, "work_function_eV": 4.99, "excess_energy_eV_per_atom": 0.44, "excess_energy_per_nominal_surface_J_m2": 2.76}, "PBEsol": {"lengths_scaled_by": 0.9965, "ballistic_conductance_along": {"[010]": {"in_quanta_of_2e2_over_h_per_nm_of_width": 8.91, "per_area_of_the_cross_section_per_fOhm_m2": 0.624, "the_bulk's_per_fOhm_m2": 0.693, "over_the_bulk's": 0.901, "quanta_with_the_chemical_potential_shifted_by_eV": {"-0.2": 8.98, "-0.1": 9.17, "+0.1": 9.27, "+0.2": 8.58}, "conductivity_over_the_bulk's_if_all_states_had_one_lifetime": 0.641}, "[001]": {"in_quanta_of_2e2_over_h_per_nm_of_width": 7.69, "per_area_of_the_cross_section_per_fOhm_m2": 0.539, "the_bulk's_per_fOhm_m2": 0.33, "over_the_bulk's": 1.63, "quanta_with_the_chemical_potential_shifted_by_eV": {"-0.2": 7.45, "-0.1": 7.57, "+0.1": 9.15, "+0.2": 8.28}, "conductivity_over_the_bulk's_if_all_states_had_one_lifetime": 1.62}}, "density_of_states_at_the_chemical_potential_per_eV_and_atom_of_the_conductor": 0.552, "the_bulk's_density_of_states": 0.352, "work_function_eV": 5.0, "excess_energy_eV_per_atom": 0.452, "excess_energy_per_nominal_surface_J_m2": 2.86}, "RPBE": {"lengths_scaled_by": 1.0094, "ballistic_conductance_along": {"[010]": {"in_quanta_of_2e2_over_h_per_nm_of_width": 8.58, "per_area_of_the_cross_section_per_fOhm_m2": 0.593, "the_bulk's_per_fOhm_m2": 0.676, "over_the_bulk's": 0.878, "quanta_with_the_chemical_potential_shifted_by_eV": {"-0.2": 8.89, "-0.1": 8.86, "+0.1": 8.97, "+0.2": 8.24}, "conductivity_over_the_bulk's_if_all_states_had_one_lifetime": 0.637}, "[001]": {"in_quanta_of_2e2_over_h_per_nm_of_width": 7.29, "per_area_of_the_cross_section_per_fOhm_m2": 0.504, "the_bulk's_per_fOhm_m2": 0.325, "over_the_bulk's": 1.55, "quanta_with_the_chemical_potential_shifted_by_eV": {"-0.2": 7.0, "-0.1": 7.02, "+0.1": 8.57, "+0.2": 8.06}, "conductivity_over_the_bulk's_if_all_states_had_one_lifetime": 1.56}}, "density_of_states_at_the_chemical_potential_per_eV_and_atom_of_the_conductor": 0.546, "the_bulk's_density_of_states": 0.371, "work_function_eV": 4.81, "excess_energy_eV_per_atom": 0.376, "excess_energy_per_nominal_surface_J_m2": 2.32}, "PBEsol+SOC": {"lengths_scaled_by": 0.9965, "ballistic_conductance_along": {"[010]": {"in_quanta_of_2e2_over_h_per_nm_of_width": 8.01, "per_area_of_the_cross_section_per_fOhm_m2": 0.561, "the_bulk's_per_fOhm_m2": 0.68, "over_the_bulk's": 0.826, "quanta_with_the_chemical_potential_shifted_by_eV": {"-0.2": 7.05, "-0.1": 7.98, "+0.1": 8.2, "+0.2": 7.59}, "conductivity_over_the_bulk's_if_all_states_had_one_lifetime": 0.469}, "[001]": {"in_quanta_of_2e2_over_h_per_nm_of_width": 6.9, "per_area_of_the_cross_section_per_fOhm_m2": 0.484, "the_bulk's_per_fOhm_m2": 0.313, "over_the_bulk's": 1.55, "quanta_with_the_chemical_potential_shifted_by_eV": {"-0.2": 6.19, "-0.1": 7.02, "+0.1": 7.91, "+0.2": 7.52}, "conductivity_over_the_bulk's_if_all_states_had_one_lifetime": 1.43}}, "density_of_states_at_the_chemical_potential_per_eV_and_atom_of_the_conductor": 0.612, "the_bulk's_density_of_states": 0.356}}, "agreement_on_the_conductance_per_area": {"[010]": {"range_across_methods_as_percent_of_their_mean": 11, "it_is": "below the bulk's in every method"}, "[001]": {"range_across_methods_as_percent_of_their_mean": 11, "it_is": "above the bulk's in every method"}}, "inside_the_film": {"about": "In r²SCAN. The shares of the conductance along [010] weigh each state by its projections on the atoms' spheres, which favour d orbitals.", "layers": 12, "spacings_of_the_top_layers_in_the_bulk_and_here_A": [[1.008, 0.845], [1.008, 0.968], [0.758, 0.772]], "percent_of_the_conductance_by_layer_from_the_top": [["Si", 1.6], ["Ir2", 23.6], ["Si", 1.1], ["Si", 1.2], ["Ir2", 21.6], ["Si", 1.0], ["Si", 1.0], ["Ir2", 21.6], ["Si", 1.2], ["Si", 1.1], ["Ir2", 23.6], ["Si", 1.6]]}, "structure_in_r²SCAN": {"repeat_A": [[3.2566, 0.0, 0.0], [0.0, 6.2777, 0.0]], "currents'_directions": {"[010]": [1.0, 0.0, 0.0], "[001]": [0.0, 1.0, 0.0]}, "atoms_A": [["Si", 2.442, 6.692, 7.669], ["Ir", 2.442, 4.474, 8.513], ["Ir", 0.814, 8.18, 8.514], ["Si", 0.814, 5.858, 9.481], ["Si", 2.442, 9.002, 10.253], ["Ir", 2.442, 4.966, 11.281], ["Ir", 0.814, 7.531, 11.257], ["Si", 0.814, 3.518, 12.263], ["Si", 2.442, 6.657, 13.037], ["Ir", 2.442, 4.392, 14.043], ["Ir", 0.814, 8.105, 14.019], ["Si", 0.814, 5.863, 15.047], ["Si", 2.442, 8.997, 15.819], ["Ir", 2.442, 5.041, 16.786], ["Ir", 0.814, 7.613, 16.787], ["Si", 0.814, 3.553, 17.631]]}, "run_times": ["r²SCAN relaxation of a bulk crystal, in VASP, 2 runs (8 atoms): 68 to 396 s each on 16 vCPUs (AMD EPYC).", "r²SCAN bands of a bulk crystal, in VASP (8 atoms): 623 s on 32 vCPUs (AMD EPYC).", "PBEsol relaxation of a bulk crystal, in VASP, 2 runs (8 atoms): 51 to 245 s each on 16 vCPUs (AMD EPYC).", "PBEsol bands of a bulk crystal, in VASP (8 atoms): 391 s on 32 vCPUs (AMD EPYC).", "RPBE relaxation of a bulk crystal, in VASP, 2 runs (8 atoms): 37 to 242 s each on 16 vCPUs (AMD EPYC).", "RPBE bands of a bulk crystal, in VASP (8 atoms): 320 s on 32 vCPUs (AMD EPYC).", "PBEsol bands with spin–orbit coupling of a bulk crystal, in VASP (8 atoms): 1,345 s on 32 vCPUs (Intel Xeon).", "PBEsol relaxation of a film, in VASP, 2 runs (16 atoms): 226 to 719 s each on 16 vCPUs (AMD EPYC).", "r²SCAN relaxation of a film, in VASP (16 atoms): 1,648 s on 16 vCPUs (AMD EPYC).", "r²SCAN single point of a film, in VASP, 2 runs (16 atoms): 1,182 to 1,202 s each on 16 vCPUs (AMD EPYC, Intel Xeon).", "r²SCAN bands of a film, in VASP (16 atoms): 2,293 s on 16 vCPUs (AMD EPYC).", "r²SCAN single point of a bulk crystal, in VASP (8 atoms): 226 s on 16 vCPUs (Intel Xeon).", "PBEsol bands of a film, in VASP (16 atoms): 913 s on 16 vCPUs (AMD EPYC).", "PBEsol single point of a bulk crystal, in VASP (8 atoms): 100 s on 16 vCPUs (AMD EPYC).", "RPBE bands of a film, in VASP (16 atoms): 737 s on 16 vCPUs (AMD EPYC).", "RPBE single point of a bulk crystal, in VASP (8 atoms): 152 s on 16 vCPUs (Intel Xeon).", "PBEsol bands with spin–orbit coupling of a film, in VASP (16 atoms): 4,415 s on 16 vCPUs (AMD EPYC)."]}